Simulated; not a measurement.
{"formula": "HfCrAl", "space_group": "Amm2", "property": "magnetic ordering temperature, exchange couplings and magnons", "method": {"name": "r²SCAN linear response, with a classical Monte Carlo", "program": "The DFT code and UppASD 6.0.2"}, "notes": ["The spins are turned slightly, with all the electrons free to relax, and the energy is mapped on E = −Σ J e·e over pairs of unit vectors, so a positive J favours parallel spins.", "The model leaves out anisotropy, which can hold a collinear order against a small gain.", "The Curie–Weiss temperature is much rougher than an ordering temperature, and can have the wrong sign where couplings compete.", "A coupling's neighbours are the number of such pairs that an atom of its first site has, on average.", "An element's sites are numbered as they come in the structure.", "The values leave out spin–orbit coupling.", "The remaining notes are on the crystal's structure and ground state.", "r²SCAN puts the magnetic metals Cr, Fe and Co too low in energy beside many of their compounds, so one that has been made can seem unstable, most of all where that element is among its competing phases.", "r²SCAN can give a metal moments that are too large, or that the real one lacks, and can choose the wrong order.", "r²SCAN's large moments on Cr made several metals' volumes over 5% too large in our tests."], "caution": "Some of these results are doubtful; see the notes after them.", "structure": {"cell": {"a": 8.48, "b": 5.352, "c": 8.959}, "sites": [["Hf", "4c", 0.1791, 0, 0], ["Hf", "4c", 0.3085, 0, 0.3332], ["Cr", "2a", 0, 0, 0.4982], ["Cr", "2b", 0.5, 0, 0.8348], ["Cr", "4d", 0, 0.2405, 0.2619], ["Al", "4c", 0.2443, 0, 0.6709], ["Al", "4e", 0.5, 0.243, 0.0794]], "relaxed_in": "r²SCAN", "starting_structure": "a calculated one from the Materials Project"}, "values": {"curie_temperature_K": null, "mean_field_temperature_K": null, "curie_weiss_temperature_K": -710, "model_keeps_the_order": false, "magnon_bandwidth_meV": null, "mean_spins_with_what_they_induce_μB": {"Cr1": 2.63, "Cr2": 2.63, "Cr3": 1.63}, "chief_couplings": [{"pair": "Cr1–Cr3", "distance_Å": 2.48, "neighbours": 2, "spins": "opposed", "J_meV": -174.6}, {"pair": "Cr1–Cr3", "distance_Å": 2.74, "neighbours": 2, "spins": "opposed", "J_meV": -126.0}, {"pair": "Cr3–Cr3", "distance_Å": 2.57, "neighbours": 1, "spins": "parallel", "J_meV": -94.3}, {"pair": "Cr3–Cr3", "distance_Å": 2.78, "neighbours": 1, "spins": "parallel", "J_meV": -73.5}, {"pair": "Cr2–Cr3", "distance_Å": 4.51, "neighbours": 4, "spins": "parallel", "J_meV": 24.0}, {"pair": "Cr2–Cr3", "distance_Å": 5.85, "neighbours": 4, "spins": "parallel", "J_meV": 16.6}, {"pair": "Cr2–Cr3", "distance_Å": 5.85, "neighbours": 4, "spins": "parallel", "J_meV": 9.5}, {"pair": "Cr2–Cr2", "distance_Å": 5.22, "neighbours": 4, "spins": "parallel", "J_meV": -32.6}]}, "ground_state": {"method": "r²SCAN", "program": "dft", "energy_above_hull_meV_per_atom": 65, "magnetic_order": "ferrimagnetic"}, "notes_on_the_results": {"notes": ["In this calculation it is a metal. The moments on Hf1 (0.29 μB) and Hf2 (0.31 μB) count as induced, and not as spins. Induced moments are by Hirshfeld's partitioning. The spins of Cr1 are given the atoms' own moments, by Hirshfeld's partitioning, since the DFT code's figure for the moment that turns with each is much smaller, or of the other sign. The magnons depend on that choice, and are rough.", "All of one atom's couplings add up to: Cr1 +594, Cr2 +72.2, Cr3 +232 meV. In such a sum each counts as positive where it favours this order. The model fades them out between 12 and 24 Å, and each sum is of the faded ones, though the chief couplings are given whole. In the model, parallel spins lie 254 meV per spin above this order, with the structure held.", "Cooled in UppASD, the model ends in a spiral or canted state, 6.9 meV per spin below this order. That gain is 4.6% of the cooled state's energy. In that state the Cr2–Cr2 pairs at 5.22 Å that are parallel in this order have a mean cosine of −0.24, and the Cr2–Cr3 pairs at 5.85 Å that are parallel in this order have a mean cosine of +0.50.", "In a classical Monte Carlo (UppASD) the cooled state orders at 393 K, against 1440 K in mean field. Since that state isn't the collinear order that was calculated, neither of its temperatures is given as a value. Couplings from small turns may not hold so far from the calculated order, so they suggest only that turning some spins would lower it. In a ferrimagnet the Curie–Weiss temperature describes only the susceptibility far above the transition, and says little about the transition itself.", "The response is on a k-mesh of 500 points, with a smearing of 0.1 eV.", "A metal's distant couplings converge slowly. In our test on 142 metals of up to 16 atoms, by the force theorem, a k-mesh 1.5 times as fine, with the couplings faded out by 36 Å, changed the mean-field temperature by a median 1%. It changed those stiffnesses and magnon speeds that we would give as values by a median 3%, and one in ten by over 14%, and it reversed the order's stability against small turns in 9 of the metals."]}, "run_times": {"this_property": ["r²SCAN single point (12 atoms, 96 k-points, spin-polarised, light settings): 25 s on 4 vCPUs (AMD EPYC).", "r²SCAN single point with exchange couplings (12 atoms, 500 k-points, spin-polarised): 25 min on 16 vCPUs (Intel Xeon).", "UppASD, classical Heisenberg Monte Carlo temperature scan with the model's ground state (4 spins and 2,273 couplings per cell, supercells of some thousands of spins): 13 min on 4 vCPUs (AMD EPYC).", "Together these used 7.6 vCPU-hours."]}}